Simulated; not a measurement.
{"formula": "Y8SiP3Te4", "space_group": "R-3m", "property": "optical response and colour of a metal", "method": {"name": "r²SCAN+rVV10", "program": "dft", "known_error": "In our tests on 21 metals, its reflectance near 633 nm missed the measured one by 4 percentage points in the median, but by 19 to 28 in copper, TiN and AuAl₂, and in an earlier test by 38 in VN."}, "notes": ["The spectrum is that of independent particles, without local fields or spin–orbit coupling. The free electrons' damping isn't calculated, but taken as 0.1 eV. The transitions between bands are smeared by 0.1 eV, and their lifetimes, which would smooth peaks and dips, are left out.", "A reflectance is a flat surface's at normal incidence, and the colour is that of its mirror reflection in daylight. They and ε are means over polarisations. The film is free-standing and has that mean ε, and the sunlight is AM1.5G. The sphere is far smaller than the wavelength, and a value for a range is a mean over photon energy. The dip is the lowest clear local minimum from 390 to 750 nm, and its place is only rough.", "The lowest plasmon is taken as the first energy at which ε₁ rises through zero with an ε₂ under 2, or under 5 if that zero is sharp. The strongest peak of energy loss can lie far higher."], "values": {"unscreened_plasma_energy_of_free_electrons_eV": 3.69, "least_unscreened_plasma_energy_over_polarisations_eV": 2.68, "polarisation_of_plasmon_and_onset": "across c", "lowest_plasmon_eV": 1.24, "interband_onset_eV": null, "width_of_clear_window_above_plasmon_eV": 0.06, "reflectance_percent": {"450 nm": 31, "550 nm": 28, "633 nm": 31, "650 nm": 31}, "permittivity_at_633_nm": {"ε1": 6.0, "ε2": 7.6}, "dip_in_reflectance": {"wavelength_nm": 530, "reflectance_percent": 28}, "interband_ε2": {"0.5 eV": 1.2, "0.75 eV": 0.68, "1 eV": 0.86, "1.25 eV": 0.79, "1.5 eV": 4.1, "2 eV": 7.2, "3 eV": 8.4, "5 eV": 9.9}, "colour_CIELAB": {"L*": 61, "a*": 4, "b*": -3, "C*": 5}, "sunlight_absorbed_by_an_opaque_piece_percent": 63, "daylight_through_a_10_nm_film_percent": 51, "width_of_hyperbolic_range_eV": 0.33, "absorption_of_a_small_sphere_in_water_um2_per_um3": {"400 to 700 nm": 12, "700 to 1350 nm": 11}, "mean_interband_ε2_from_800_to_2500_nm": 1.2}, "structure": {"cell": {"a": 8.27, "c": 21.093}, "sites": [["Y", "6c", 0, 0, 0.2627], ["Y", "18h", 0.1665, 0.8335, 0.5952], ["Si", "3a", 0, 0, 0], ["P", "9e", 0.5, 0, 0], ["Te", "3b", 0, 0, 0.5], ["Te", "9d", 0.5, 0, 0.5]], "relaxed_in": "r²SCAN+rVV10", "starting_structure": "a calculated one from the Alexandria database"}, "ground_state": {"method": "r²SCAN+rVV10", "program": "dft", "energy_above_hull_meV_per_atom": 7, "magnetic_order": "none"}, "notes_on_the_results": {"notes": ["The free electrons' plasma energy is 3.69 eV (4.1 across c and 2.7 along c). The plasmon is given for light polarised across c, where the crystal conducts best. With the transitions between bands, the lowest plasmon lies at 1.24 eV, where that polarisation's ε₁ rises through zero and ε₂, with the free electrons' part, is 1.9. By axis, the lowest plasmons are: 1.24 eV across c and 0.77 eV along c.", "Up to 8 eV, the mean ε₂ of the transitions between bands has local peaks of 8.3 at 1.8 eV, 8.5 at 3.0 eV and 10 at 4.8 eV. For light polarised across c, the ε₂ of the transitions between bands is already over 1 at 0.3 eV, the lowest energy that is looked at, so no onset is given. But it falls under 1 higher up. Counting only energies below 5 eV, it stays there longest from 0.58 eV, and that stretch ends at 0.85 eV. It stays under 1 from the plasmon up to 1.30 eV, which is a clear window of 0.06 eV, less than the transitions are smeared by.", "At 633 nm, depending on the polarisation, it reflects 28% across c and 36% along c, a contrast of 8 points.", "Between 0.5 and 5 eV, a small sphere of it in water absorbs with its most prominent peak at 1.11 eV, where its cross-section for each volume is 35 μm² per μm³ and ε is −3.4 + 2.3i for the polarisation that absorbs most. The sphere's plasmon needs ε₁ near −3.5 and a small ε₂.", "From 0.82 eV to 1.15 eV the crystal is hyperbolic: ε₁ is negative for one polarisation and positive for another, and in both larger in size than ε₂. The loss matters least at 0.91 eV, where ε is −11 + 3.3i across c and 4.2 + 1.3i along c. Its lower end is set by the positive ε₁, and just beyond it ε is 1.5 + 1.7i along c. Its upper end is set by the negative ε₁, and just beyond it ε is −2.1 + 2.1i across c."]}, "run_times": {"this_property": ["r²SCAN+rVV10 single point with independent-particle optics (16 atoms, 162 k-points, 81-point k-mesh for the optics, 242 bands, k·p interpolation between the k-points): 36 s on 16 vCPUs (AMD EPYC)."]}}